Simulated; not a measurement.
{"formula": "Ca12Zn5In", "space_group": "Immm", "property": "surface energy and work function", "of": {"face": "(1 0 1)", "termination": "half a plane of In, with Zn at 0.86 Å beneath it as cut"}, "method": {"name": "r²SCAN on a slab", "program": "dft"}, "notes": ["The cut leaves half of one plane on each side, and a face that ends in a whole plane can have very different values.", "The cut breaks 15.8 Ca–Ca (3.71 to 4.08 Å), 7.9 Ca–In (3.42 to 3.96 Å), 5.3 Ca–Zn (3.15 Å) and 1.3 Zn–Zn (2.56 Å) bonds per nm², for the two new faces together.", "The slab is bare and stoichiometric. A learned potential (PET-OMat) chose its cut and starting positions, from which r²SCAN relaxed it.", "The remaining notes are on the crystal's structure and ground state.", "r²SCAN can give a metal moments that are too large, or that the real one lacks, and can choose the wrong order."], "caution": "Some of these results are doubtful; see the notes after them.", "structure": {"cell": {"a": 9.938, "b": 10.338, "c": 10.879}, "sites": [["Ca", "8l", 0, 0.1891, 0.2424], ["Ca", "8m", 0.3018, 0, 0.3327], ["Ca", "8n", 0.2792, 0.1808, 0], ["Zn", "2a", 0, 0, 0], ["Zn", "4g", 0, 0.3471, 0], ["Zn", "4j", 0.5, 0, 0.1178], ["In", "2c", 0.5, 0.5, 0]], "relaxed_in": "r²SCAN", "starting_structure": "a calculated one from the Alexandria database", "slab": {"atoms": 72, "thickness_A": 14.7, "surface_cell": {"a": 9.0, "b": 17.17, "gamma": 80.4}}}, "values": {"surface_energy_J_per_m2": null, "work_function_eV": null}, "ground_state": {"method": "r²SCAN", "program": "dft", "energy_above_hull_meV_per_atom": 14, "magnetic_order": "ferromagnetic", "kind_of_order_is_decided_in_this_method": false}, "notes_on_the_results": {"notes": ["More than 3.5 Å below the face, neighbouring atoms move 0.7 Å against each other as the slab relaxes, so it may no longer be a piece of this crystal. So its figures are unreliable, and none is given as a value.", "The remaining notes are on the crystal's structure and ground state.", "The magnetic order is undecided, since no order with opposed spins was tried."], "on_the_method": {"known_error": "None applies, since it gives no value."}}, "run_times": {"this_property": ["The learned potential PET-OMat, first guess at the structure, which DFT may not use (18 atoms): 9 s on 4 vCPUs (AMD EPYC).", "The learned potential PET-OMat, screening and relaxations of candidate slabs, 3 runs (at most 96 atoms): from 83 s (1 face) to 3.5 min (13 faces) on 16 vCPUs, summing to 7.0 min.", "r²SCAN relaxation in a fixed cell, 7 runs (spin-polarised, cell with vacuum): from 4.2 min (54 atoms, 16 k-points, 5 steps) to 28 min (72 atoms, 15 k-points, 7 steps) on 16 vCPUs, summing to 1.7 h.", "r²SCAN single point, 11 runs (spin-polarised): from 3.3 min (18 atoms, 441 k-points) to 47 min (72 atoms, 28 k-points, cell with vacuum) on 16 vCPUs, summing to 2.4 h.", "Together these used 67 vCPU-hours.", "These runs were for 6 cuts of its faces together."]}}